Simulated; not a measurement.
{"property": "how strain changes a hop's barrier", "host": "zinc-blende InP", "formula": "InP", "defect": "Ga on a site of In paired with a vacancy of In", "symbol": "Ga_In–v_In", "method": "Plane-wave PAW DFT, in a supercell of 256 sites with one k-point away from Γ, Gaussian smearing of 0.01 eV and no symmetry, at 0 K and without vibrations, dispersion or spin–orbit coupling. The starts are the lowest form and the highest saddle of the lowest path for long-range travel that a search with elastic bands had found in r²SCAN, without strain and with an older build. That path keeps the vacancy within 5.8 Å of the guest. r²SCAN relaxed the atoms to 0.005 eV/Å without strain, and to 0.01 at each strain of the series. The saddle, to twice those forces, came from a minimum-mode search that tested its curvature and order once but not its ends, and was mostly followed by relaxations across that mode and our own Newton steps along it. HSE06 and PBEsol each moved the atoms again, without strain. Each method has its own lattice and elastic constants, and its cutoff's middle is 450 eV in r²SCAN, 390 eV in HSE06 and 390 eV in PBEsol. Each relaxed cell was searched for lower electronic states. A strained one starts from the unstrained structure and magnetic order, so another form may come lower under strain. Dipoles come from the stress less the perfect supercell's, averaged over the defect's own symmetry. Charged formation energies have Kumagai and Oba's correction, with r²SCAN's static permittivity and its slope in the strain. Their dipoles take the band edge's own slope, in place of the program's estimated offset. A barrier is a plain difference of energies.", "known_error": "This kind missed its check against measurements. The main methods missed five measured migration volumes, all small, by 93% of their mean size on average. Only one was in a host with a gap, germanium, where r²SCAN has the right sign but over twice the size. No saddle's anisotropy was checked. A migration volume can depend on the supercell's size, mostly in oxides and Ge. In r²SCAN a larger supercell changed 13 of 77 migration volumes by over 10% and 0.5 Å³, with a median of 19% among those. Ten of them were among the 32 in oxides, and two among the five in Ge.", "definitions": "Strain and stress are positive in tension. The conventional cell's a lies along x and its b in the plane of x and y, and tensors are listed as xx, yy, zz, yz, xz and xy. The elastic dipole is minus the formation energy's slope in the strain, with the atoms' chemical potentials fixed. The relaxation volume is that energy's slope in the pressure, where 1 Å³ is 6.24 meV/GPa. It's the crystal's change of volume at a fixed number of sites. An atom's listed neighbours are only its nearest, and may leave out bonds that are over about a tenth longer. So these volumes and the series leave out the new site that a vacancy's atom may take elsewhere, which its formation volume and enthalpy would include. A charged defect's values depend on where its electrons go, and have the Fermi level tied to the valence band's top unless they name the conduction band. Where a strain splits either edge, dipoles and slopes take its mean. The barrier is the saddle's energy over the lowest form's, which needn't lie beside it, and leaves out the defect's formation. The migration dipole is the saddle's less the mean over the lowest form's orientations, and a positive migration volume means that pressure raises the barrier. Under biaxial strain the crystal is a film on the named plane with a free face, and under uniaxial stress a bar along the named direction with free sides, both by linear elasticity. Slopes are for the printed orientation under each equivalent plane or direction. The series takes at each sign the one that lowers the energy most, as if the defect could turn, and does so for the form and the saddle separately, so it gives the easiest copy of this hop, which needn't be enough for long-range travel. The barrier's slopes hold only while a strain splits the lowest form's orientations by less than kT.", "notes": ["This charge needn't be the stable one at a given Fermi level."], "host_crystal": {"space_group": "F-43m", "a_b_c_Å": {"r²SCAN": [5.907, 5.907, 5.907], "HSE06": [5.902, 5.902, 5.902], "PBEsol": [5.878, 5.878, 5.878]}, "volume_per_atom_Å3": {"r²SCAN": 25.76, "HSE06": 25.7, "PBEsol": 25.39}, "bulk_modulus_GPa": {"r²SCAN": 68, "HSE06": 69, "PBEsol": 67}, "elastic_constants_in_r²SCAN_GPa": {"C11": 98, "C12": 53, "C44": 46}, "band_gap_eV": {"r²SCAN": 1.03, "HSE06": 1.36, "PBEsol": 0.57}, "gap_under_pressure_meV_per_GPa": {"r²SCAN": 85.5, "HSE06": 88.5, "PBEsol": 80.2}}, "lowest_form": {"charge": -3, "net_spin_μB": 0, "structure_in_r²SCAN": {"point_group_within_0.04_Å": "m", "in_words": "One Ga has 4 P at 2.34 to 2.44 Å, and lies on a site of In, which in the perfect crystal has 4 neighbours at a mean 2.56 Å. A site of In, which in the perfect crystal has 4 neighbours at a mean 2.56 Å, is empty, with 4 P at 2.24 to 2.38 Å from its middle. The host's other largest moves are P by 0.32 Å, P by 0.32 Å and P by 0.31 Å.", "nearest_atoms_Å": ["Ga -1.45 -1.45 -0.04", "P 0.16 2.75 1.33", "P 2.75 0.16 1.33", "P 2.75 2.75 -1.25", "P 0.01 0.01 -1.17", "P -2.90 -2.90 -1.34", "P -2.86 -0.11 1.42", "P -0.11 -2.86 1.42"]}, "Bader_charges_and_volumes_in_r²SCAN": "Ga +0.90 e and 15.9 Å³; the perfect host's In +0.98 e and 21.6 Å³; the perfect host's P -0.98 e and 30.0 Å³", "elastic_dipole_eV": {"r²SCAN": [-13.0, -13.0, -13.8, 0.2, 0.2, 0.5], "HSE06": [-12.4, -12.4, -13.3, 0.2, 0.2, 0.5], "PBEsol": [-15.3, -15.3, -16.1, 0.2, 0.2, 0.5]}, "relaxation_volume_Å3": {"r²SCAN": -31.1, "HSE06": -29.5, "PBEsol": -37.4}, "relaxation_volume_with_the_Fermi_level_at_the_conduction_band_Å3": {"r²SCAN": -72.2, "HSE06": -72.0, "PBEsol": -75.9}}, "saddle": {"charge": -3, "net_spin_μB": 0, "structure_in_r²SCAN": {"point_group_within_0.04_Å": "m", "in_words": "One Ga lies between the sites, with 1 P at 2.28 Å and 2 P at 2.73 Å. One P has 1 Ga at 2.28 Å and 2 In at 2.50 Å, and lies 0.67 Å from a site of P, which in the perfect crystal has 4 neighbours at a mean 2.56 Å. A site of In, which in the perfect crystal has 4 neighbours at a mean 2.56 Å, is empty, with 4 P at 2.21 to 2.37 Å from its middle. A site of In, which in the perfect crystal has 4 neighbours at a mean 2.56 Å, is empty, with 3 P at 2.24 to 2.33 Å and 1 P at 3.20 Å from its middle. The host's other largest moves are P by 0.33 Å, P by 0.33 Å, P by 0.32 Å and P by 0.32 Å.", "nearest_atoms_Å": ["P -0.33 -0.33 -1.39", "Ga 0.07 0.07 0.82", "P 2.88 2.88 -1.03", "P -2.67 -2.67 -1.01", "P 0.14 2.76 1.68", "P 2.76 0.14 1.68", "P -2.51 0.14 1.71", "P 0.14 -2.51 1.71", "In -1.28 1.59 -2.67", "In 1.59 -1.28 -2.67"]}, "Bader_charges_and_volumes_in_r²SCAN": "Ga +0.89 e and 16.8 Å³; P -0.82 e and 29.9 Å³", "elastic_dipole_eV": {"r²SCAN": [-15.8, -15.8, -8.6, 0.1, 0.1, -0.9], "HSE06": [-15.6, -15.6, -8.2, 0.1, 0.1, -0.9], "PBEsol": [-17.8, -17.8, -11.1, 0.1, 0.1, -1.1]}, "relaxation_volume_Å3": {"r²SCAN": -31.5, "HSE06": -30.3, "PBEsol": -37.3}, "relaxation_volume_with_the_Fermi_level_at_the_conduction_band_Å3": {"r²SCAN": -72.5, "HSE06": -72.8, "PBEsol": -75.9}}, "hop": {"largest_moves_between_its_ends": "Ga by (2.9, 2.9, 0.0) Å", "barrier_eV": {"r²SCAN": 2.26, "HSE06": 2.31, "PBEsol": 2.03}, "migration_dipole_eV": {"r²SCAN": [-2.5, -2.5, 4.6, 0.1, 0.1, -0.9], "HSE06": [-2.8, -2.8, 4.6, 0.1, 0.1, -0.9], "PBEsol": [-2.2, -2.2, 4.5, 0.1, 0.1, -1.1]}, "migration_volume_Å3": {"r²SCAN": -0.3, "HSE06": -0.8, "PBEsol": 0.0}, "slopes_of_the_barrier": {"meV_per_%_of_biaxial_strain": {"(0 0 1)": {"r²SCAN": 101, "HSE06": 105, "PBEsol": 95}, "(0 1 0), (1 0 0)": {"r²SCAN": -49, "HSE06": -48, "PBEsol": -48}}, "meV_per_%_of_strain_under_uniaxial_stress": {"[1 1 0]": {"r²SCAN": 60, "HSE06": 61, "PBEsol": 57}, "[1 -1 0]": {"r²SCAN": 41, "HSE06": 43, "PBEsol": 36}, "[1 0 -1], [0 1 -1]": {"r²SCAN": -24, "HSE06": -23, "PBEsol": -22}, "[0 1 1], [1 0 1]": {"r²SCAN": -25, "HSE06": -24, "PBEsol": -25}}}, "classical_rates_with_an_assumed_prefactor_of_1e13_per_s": {"at_400_°C": {"log10_of_hops_per_s": {"r²SCAN": -3.9, "HSE06": -4.3, "PBEsol": -2.2}, "factor_at_1_GPa_of_pressure": {"r²SCAN": 1.0, "HSE06": 1.1, "PBEsol": 0.99}, "range_of_the_methods_in_decades": 2.1}}}, "agreement_of_the_methods": "Each of the defect's volumes and slopes has 3 methods. Of the 11 that aren't close to zero, they differ on the sign of 1 (the migration volume), and their range is a median 6% of the largest size.", "series_in_r²SCAN": {"hydrostatic_pressure": {"volume_change_%": [-1.5, 0.0, 1.5], "pressure_GPa": [1.06, 0.0, -0.99], "lowest_form": {"mean_distance_from_Ga_to_its_4_nearest_P_Å": [2.4, 2.411, 2.423], "mean_distance_from_an_empty_site_of_In_to_its_neighbours_Å": [2.23, 2.275, 2.32]}, "saddle": {"mean_distance_from_Ga_to_its_1_nearest_P_Å": [2.272, 2.28, 2.288], "mean_distance_from_an_empty_site_of_In_to_its_neighbours_less_any_that_has_left_its_site_Å": [2.385, 2.415, 2.446]}, "barrier_eV": [2.258, 2.262, 2.262]}, "biaxial_strain_on_(0 0 1)_unless_another_is_named": {"strain_%": [-2.0, -1.0, 0.0, 1.0, 2.0], "stress_GPa": [-1.98, -0.96, 0.0, 0.9, 1.75], "volume_change_per_unit_strain": 0.91, "lowest_form": {"plane": ["(0 1 0)", "(0 1 0)", null, "(0 0 1)", "(0 0 1)"], "mean_distance_from_Ga_to_its_4_nearest_P_Å": [2.395, 2.403, 2.411, 2.417, 2.422], "mean_distance_from_an_empty_site_of_In_to_its_neighbours_Å": [2.227, 2.252, 2.275, 2.305, 2.337]}, "saddle": {"plane": ["(0 0 1)", "(0 0 1)", null, "(0 1 0)", "(0 1 0)"], "mean_distance_from_Ga_to_its_1_nearest_P_Å": [2.286, 2.284, 2.28, 2.289, 2.297], "mean_distance_from_an_empty_site_of_In_to_its_neighbours_less_any_that_has_left_its_site_Å": [2.378, 2.396, 2.415, 2.433, 2.454]}, "barrier_eV": [2.065, 2.165, 2.262, 2.205, 2.117]}, "uniaxial_stress_along_[1 1 0]_unless_another_is_named": {"strain_%": [-1.0, 0.0, 1.0], "stress_GPa": [-0.94, 0.0, 0.91], "volume_change_per_unit_strain": 0.45, "lowest_form": {"direction": ["[1 0 -1]", null, "[1 1 0]"], "mean_distance_from_Ga_to_its_4_nearest_P_Å": [2.407, 2.411, 2.413], "mean_distance_from_an_empty_site_of_In_to_its_neighbours_Å": [2.263, 2.275, 2.29]}, "saddle": {"direction": ["[1 1 0]", null, "[0 1 1]"], "mean_distance_from_Ga_to_its_1_nearest_P_Å": [2.282, 2.28, 2.285], "mean_distance_from_an_empty_site_of_In_to_its_neighbours_less_any_that_has_left_its_site_Å": [2.402, 2.415, 2.424]}, "barrier_eV": [2.205, 2.262, 2.241]}}, "run_times": ["r²SCAN relaxation and search for lower states of the perfect supercell, in the DFT code (256 atoms): 167 s on 32 vCPUs (AMD EPYC).", "r²SCAN relaxation and search for lower states, in the DFT code (255 atoms): 185 s on 32 vCPUs (AMD EPYC).", "r²SCAN relaxations and searches for lower states under strain of the perfect supercell, in the DFT code, 6 runs (256 atoms): 262 to 529 s each on 32 vCPUs (AMD EPYC).", "r²SCAN relaxations and searches for lower states under strain, in the DFT code (255 atoms): 7,235 s on 32 vCPUs (Intel Xeon).", "r²SCAN saddle search and search for lower states, in the DFT code (255 atoms): 3,617 s on 32 vCPUs (Intel Xeon).", "r²SCAN saddle searches and searches for lower states under strain, in the DFT code (255 atoms): 10,041 s on 32 vCPUs (Intel Xeon).", "HSE06 relaxation and search for lower states of the perfect supercell, in the DFT code (256 atoms): 72 s on one H200.", "HSE06 relaxation and search for lower states, in the DFT code (255 atoms): 3,027 s on 32 vCPUs (AMD EPYC 9755).", "HSE06 saddle search and search for lower states, in the DFT code (255 atoms): 4,230 s on 32 vCPUs (Intel Xeon).", "PBEsol relaxation and search for lower states of the perfect supercell, in the DFT code (256 atoms): 129 s on 32 vCPUs (AMD EPYC).", "PBEsol relaxation and search for lower states, in the DFT code (255 atoms): 230 s on 32 vCPUs (AMD EPYC 9755).", "PBEsol saddle search and search for lower states, in the DFT code (255 atoms): 424 s on 32 vCPUs (AMD EPYC 9755)."]}